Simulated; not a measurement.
{"material": "amorphous B₇₂N₁₄C₇H₇ at 2.452 g/cm³", "family": "covalent amorphous films", "design": {"base": "B", "second": "H", "second_percent": 7, "third": "N", "third_percent": 14, "fourth": "C", "fourth_percent": 7, "packing": 90}, "nominal_atomic_percent": {"B": 72.0, "C": 7.0, "H": 7.0, "N": 14.0}, "method": "One cell of this glass, which learned potentials quenched from the melt and DFT then relaxed. One cell's values scatter about the glass's. Springs hindered gas molecules from forming while it was hot, and where there is Si they also hinder any O from bonding to C or H. The density is an input. So fast a quench leaves far more dangling bonds than a real film has, and the composition may really crystallise or unmix. VASP then calculated the cells in r²SCAN+rVV10 at one k-point, without spin. A cell counts as relaxed if no force is over 0.15 eV/Å. A learned potential proposes how the ions follow a strain or a field, and directions in which it slides are pinned. That can leave one cell's modulus a fifth too high. The moduli are Voigt's averages, an upper bound. Neighbours are counted within 0.4 Å of the sum of their covalent radii but not across four-membered rings, and their means are over the atoms other than hydrogen. The mean bond length averages each kind of bond's median, and leaves out bonds to hydrogen. The formation energy is from the elements' crystals and molecules, whose runs had their own cutoff and k-meshes, with no correction. The electrons' responses are plain r²SCAN's. The spectrum is of independent electrons on a finer mesh, with the empty bands raised by HSE06's shift. The index is at 633 nm, from ε∞ in a finite field, with that spectrum's dispersion. A defect's absorption can pull a cell's index below √ε∞.", "check_against_measurements": {"summary": "Against measurements on deposited films, at their measured densities, this method's mean error, and its root-mean-square error in a change, were: Young's modulus 15% high and 31% (9 cases, and 4 with no value); index 31% high and 76% (10 cases, and 7 with no value); dielectric constant κ 4% low and 23% (13 cases, and 1 with no value). Over amorphous materials of all sorts, they were 1% high and 2% for 50 bond lengths, and 1% high and 13% for 53 coordination numbers. The index did no better than predicting no change. No formation energy or thermal conductivity was compared.", "properties": {"Young's modulus": {"bar": "missed, with an error in a change of 31%, against a bar of 22% and 143% for predicting no change", "least_change_taken_as_resolved": "37%"}, "dielectric constant κ": {"bar": "missed, with an error in a change of 23%, against a bar of 15% and 40% for predicting no change", "least_change_taken_as_resolved": "27%"}, "mean bond length": {"bar": "missed, with an error in a change of 2.7% among films, against a bar of 2% and 22% for predicting no change", "least_change_taken_as_resolved": "4%"}, "mean coordination number": {"bar": "missed, with an error in a change of 13% (15% among films), against a bar of 10% and 69% for predicting no change", "least_change_taken_as_resolved": "17%"}}, "failed": {"refractive index": "an error in a change of 76%, against a bar of 3.5% and 18% for predicting no change"}}, "atoms_in_the_cell": {"B": 77, "C": 8, "H": 8, "N": 15}, "density_g_per_cm3": 2.452, "youngs_modulus_gpa": 349.302, "mean_coordination": 4.98, "mean_bond_length_angstrom": 1.72, "formation_energy_ev_per_atom": -0.07, "pressure_gpa": 1.437, "bulk_modulus_gpa": 200.497, "shear_modulus_gpa": 144.383, "hse06_gap_between_levels_at_gamma_ev": 0.655, "failures": ["It gave no response to a field. The electrons didn't reach self-consistency."], "structure_from_the_learned_potential": {"cubic_cell_side_angstrom": 9.191, "positions_angstrom": {"B": [[5.104, 5.705, 0.424], [0.74, 8.509, 3.383], [6.145, 3.333, 2.063], [1.187, 4.274, 3.963], [0.691, 6.068, 4.176], [5.198, 0.995, 5.496], [3.636, 1.866, 5.014], [0.206, 4.416, 8.426], [4.319, 1.697, 6.824], [9.171, 0.096, 6.347], [4.826, 6.028, 5.829], [0.746, 2.364, 4.535], [1.154, 6.706, 5.819], [1.751, 6.86, 8.856], [6.344, 0.959, 8.921], [8.387, 9.161, 1.287], [0.661, 3.419, 1.636], [7.693, 4.652, 1.045], [6.282, 6.187, 4.9], [2.585, 6.746, 2.358], [2.827, 2.51, 1.522], [6.356, 7.828, 0.005], [1.372, 8.465, 5.542], [8.531, 1.422, 5.571], [6.003, 7.2, 6.491], [2.57, 1.769, 7.095], [5.658, 0.411, 1.477], [0.139, 2.759, 6.35], [0.385, 7.749, 8.667], [0.849, 3.894, 5.602], [7.209, 5.793, 8.172], [2.221, 1.372, 4.021], [0.401, 6.581, 1.721], [4.633, 8.452, 4.393], [7.18, 7.58, 5.214], [6.192, 3.341, 8.851], [3.508, 4.826, 5.519], [1.835, 5.214, 5.315], [7.406, 3.826, 3.266], [7.228, 4.823, 4.77], [4.463, 3.564, 9.023], [8.692, 4.957, 3.432], [6.705, 1.942, 5.274], [1.861, 5.869, 7.298], [6.862, 2.239, 3.438], [8.367, 8.013, 7.464], [4.565, 6.646, 4.204], [5.339, 2.134, 0.903], [2.456, 4.764, 0.444], [6.163, 3.469, 4.466], [8.831, 7.624, 5.789], [8.233, 4.248, 6.276], [1.681, 0.298, 6.877], [5.845, 8.631, 5.459], [5.128, 2.115, 4.072], [5.005, 3.173, 7.344], [0.003, 3.172, 3.132], [4.082, 3.504, 4.532], [2.942, 4.746, 3.87], [4.297, 7.654, 5.873], [4.911, 4.428, 6.333], [6.582, 3.606, 6.054], [3.337, 1.384, 8.606], [4.61, 8.212, 1.444], [2.811, 0.224, 1.529], [6.061, 7.63, 3.877], [2.094, 8.482, 8.32], [0.329, 0.121, 8.041], [8.46, 2.3, 9.095], [8.51, 1.583, 3.736], [7.666, 2.484, 6.774], [1.757, 3.286, 7.138], [3.516, 3.187, 6.296], [2.756, 7.988, 6.581], [5.624, 1.688, 2.515], [0.149, 6.535, 7.269], [3.248, 8.622, 3.635]], "C": [[2.86, 6.987, 7.836], [8.873, 3.707, 0.513], [6.931, 9.069, 0.737], [8.491, 5.245, 7.505], [8.736, 0.21, 2.909], [6.914, 7.322, 7.857], [7.184, 2.211, 8.295], [6.471, 4.943, 0.065]], "H": [[7.875, 8.808, 3.255], [5.302, 4.146, 2.324], [6.488, 7.785, 2.785], [7.628, 6.375, 2.312], [0.949, 8.341, 1.197], [3.871, 6.836, 8.153], [5.497, 0.515, 8.172], [0.954, 1.266, 0.51]], "N": [[3.963, 4.845, 0.271], [0.067, 7.881, 0.948], [1.892, 8.994, 4.173], [8.36, 5.701, 2.04], [2.042, 3.636, 1.34], [3.5, 5.987, 3.251], [2.832, 0.207, 0.057], [3.849, 2.352, 0.428], [1.022, 7.038, 3.05], [1.827, 6.134, 1.0], [5.177, 7.162, 0.667], [1.702, 4.53, 8.103], [0.063, 1.054, 0.068], [2.575, 1.37, 2.368], [3.231, 8.14, 2.186]]}}, "structure_relaxed_by_dft": {"cubic_cell_side_angstrom": 9.191, "positions_angstrom": {"B": [[5.103, 5.72, 0.435], [0.761, 8.554, 3.339], [6.133, 3.304, 2.031], [1.216, 4.279, 3.966], [0.658, 6.156, 4.224], [5.27, 1.016, 5.637], [3.665, 1.851, 5.031], [0.198, 4.431, 8.469], [4.315, 1.695, 6.876], [9.144, 0.072, 6.278], [4.855, 5.978, 5.803], [0.743, 2.384, 4.554], [1.169, 6.743, 5.831], [1.791, 6.87, 8.896], [6.261, 0.948, 8.931], [8.386, 9.167, 1.233], [0.683, 3.425, 1.632], [7.654, 4.58, 1.127], [6.323, 6.161, 4.902], [2.573, 6.725, 2.329], [2.837, 2.521, 1.541], [6.33, 7.829, 9.181], [1.401, 8.486, 5.521], [8.481, 1.444, 5.558], [6.007, 7.189, 6.47], [2.543, 1.753, 7.092], [5.604, 0.412, 1.41], [0.143, 2.747, 6.333], [0.398, 7.729, 8.633], [0.839, 3.927, 5.657], [7.213, 5.813, 8.197], [2.223, 1.397, 4.061], [0.368, 6.597, 1.734], [4.588, 8.281, 4.306], [7.156, 7.576, 5.192], [6.183, 3.415, 8.894], [3.545, 4.88, 5.533], [1.86, 5.243, 5.372], [7.456, 3.744, 3.173], [7.297, 4.832, 4.719], [4.457, 3.582, 9.086], [8.703, 4.968, 3.485], [6.738, 2.024, 5.348], [1.862, 5.847, 7.246], [6.835, 2.205, 3.492], [8.357, 8.0, 7.438], [4.518, 6.573, 4.162], [5.322, 2.076, 0.912], [2.445, 4.76, 0.433], [6.192, 3.512, 4.45], [8.834, 7.575, 5.731], [8.291, 4.275, 6.324], [1.657, 0.31, 6.849], [5.767, 8.64, 5.416], [5.227, 2.048, 4.232], [5.049, 3.164, 7.389], [0.043, 3.25, 3.14], [4.178, 3.506, 4.63], [2.929, 4.725, 3.862], [4.27, 7.615, 5.826], [4.977, 4.377, 6.312], [6.692, 3.714, 6.001], [3.329, 1.4, 8.622], [4.565, 8.217, 1.407], [2.794, 0.238, 1.529], [6.092, 7.664, 3.853], [2.062, 8.506, 8.301], [0.292, 0.126, 7.985], [8.419, 2.316, 9.075], [8.553, 1.651, 3.607], [7.642, 2.496, 6.799], [1.811, 3.304, 7.171], [3.533, 3.207, 6.34], [2.723, 7.907, 6.536], [5.693, 1.615, 2.552], [0.148, 6.553, 7.269], [3.225, 8.598, 3.592]], "C": [[2.862, 6.971, 7.847], [8.848, 3.673, 0.523], [6.927, 9.051, 0.722], [8.501, 5.268, 7.548], [8.781, 0.26, 2.837], [6.909, 7.323, 7.848], [7.089, 2.223, 8.316], [6.465, 4.975, 0.091]], "H": [[7.921, 8.848, 3.199], [5.269, 4.076, 2.361], [6.531, 7.823, 2.764], [7.617, 6.368, 2.34], [0.932, 8.342, 1.177], [3.883, 6.789, 8.109], [5.399, 0.468, 8.179], [0.944, 1.295, 0.388]], "N": [[3.951, 4.858, 0.269], [0.054, 7.879, 0.921], [1.9, 9.013, 4.156], [8.351, 5.691, 2.08], [2.053, 3.639, 1.329], [3.484, 5.938, 3.209], [2.774, 0.241, 0.051], [3.854, 2.356, 0.443], [0.989, 7.073, 3.066], [1.799, 6.136, 1.013], [5.155, 7.17, 0.646], [1.69, 4.538, 8.131], [0.026, 1.06, 0.009], [2.589, 1.377, 2.385], [3.18, 8.128, 2.143]]}}, "run_times": ["melt and quenches on learned NEPs in LAMMPS, and an anneal on PET-MAD-S 1.6, 6 runs (103 to 108 atoms): 5,021 to 6,035 s each on 4 vCPUs (AMD EPYC).", "r²SCAN+rVV10 relaxation in VASP, 6 runs (103 to 108 atoms): 412 to 808 s each on 16 vCPUs (AMD EPYC, Intel Xeon).", "r²SCAN response to a field in VASP, 2 runs (104 to 105 atoms): 471 to 995 s each on 16 vCPUs (AMD EPYC).", "r²SCAN+rVV10 force constants in VASP, 2 runs (104 to 105 atoms): 566 to 919 s each on 16 vCPUs (AMD EPYC).", "r²SCAN+rVV10 elastic constants in VASP, 6 runs (103 to 108 atoms): 461 to 1,312 s each on 16 vCPUs (AMD EPYC, Intel Xeon).", "HSE06 levels in VASP, 4 runs (104 to 108 atoms): 33 to 73 s each on 16 vCPUs (AMD EPYC, Intel Xeon).", "r²SCAN optical spectrum in VASP, 4 runs (104 to 108 atoms): 160 to 363 s each on 16 vCPUs (AMD EPYC, Intel Xeon).", "r²SCAN response to a field in VASP, with no result, 2 runs: 2,317 to 2,466 s each on 16 vCPUs (AMD EPYC, Intel Xeon)."]}